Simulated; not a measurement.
{"formula": "Rb2SiTe3O12", "space_group": "R-3m", "property": "relaxed structure and formation energy", "method": {"name": "r²SCAN", "program": "our DFT code", "known_error": "On oxides and halides in our tests, it missed measured formation enthalpies by 0.07 eV per atom and volumes by 1% on average. Its competing phases and elements may have used any of our builds. Put on one zero, their energies agreed within 0.13 meV per atom in nine of ten, but about one magnetic run in fifty ended in another state."}, "notes": ["A learned potential took the relaxation's first steps, and DFT finished it. No distortion of lower symmetry was looked for, except any that an order of spins or orbitals brings, so the crystal may be unstable against one.", "The values with spin–orbit coupling rest on a further run, with no atom moved. All the others leave it out. In our tests on six compounds, our DFT code and VASP differed by 0.01 eV per atom on average in the coupling's effect on the formation energy.", "The hull is built from a list of measured and predicted phases of these elements, in the same method. Most of those were relaxed by a learned potential and then loosely by DFT, which in a few left the potential's cell as it was.", "A label such as O1 counts that element's sites, in the structure's order.", "Our list of phases has no other structure of this formula, so none was compared.", "The gap in r²SCAN is typically 20 to 30% too narrow, by our tests."], "structure": {"cell": {"a": 7.108, "c": 16.503}, "sites": [["Rb", "6c", 0, 0, 0.3676], ["Si", "3a", 0, 0, 0], ["Te", "9d", 0.5, 0, 0.5], ["O", "18h", 0.1218, 0.8782, 0.9415], ["O", "18h", 0.1315, 0.8685, 0.1986]], "relaxed_in": "r²SCAN", "before_relaxation": {"source": "a guess, made by putting other elements into another crystal's structure, and relaxing or resizing it with learned potentials", "space_group": "R-3m", "cell": {"a": 7.141, "c": 16.561}, "sites": [["Rb", "6c", 0, 0, 0.3672], ["Si", "3a", 0, 0, 0], ["Te", "9d", 0.5, 0, 0.5], ["O", "18h", 0.1212, 0.8788, 0.9417], ["O", "18h", 0.1315, 0.8685, 0.1992]]}}, "values": {"formation_energy_eV_per_atom": -1.596, "energy_above_hull_meV_per_atom": 0, "cohesive_energy_eV_per_atom": 4.21, "band_gap_eV": 1.71, "gap_is_direct": false, "least_direct_gap_eV": 1.85, "density_g_per_cm3": 5.34, "volume_Å3_per_atom": 13.37, "magnetic_order": "none", "formation_energy_with_spin_orbit_eV_per_atom": -1.584, "band_gap_with_spin_orbit_eV": 1.72, "least_direct_gap_with_spin_orbit_eV": 1.86, "dimensions_of_bonding": 3, "is_polar": false, "nearest_neighbours_Å": {"Si–O": 1.78, "Te–O": 1.87, "Rb–O": 2.99}, "neighbours": {"Rb": "9 O (3 at 2.99, 3 at 3.02 and 3 at 3.22 Å) [9 more O at 3.62 to 3.68 Å]", "Si": "6 O at 1.78 Å [SiO₆ octahedron, angles 87 to 93°]", "Te": "6 O (2 at 1.87 and 4 at 1.95 Å) [TeO₆ octahedron, angles 86 to 94°]", "O1": "1 Si at 1.78 Å, 1 Te at 1.87 Å (Si–O–Te 140°) and 1 Rb at 3.02 Å", "O2": "2 Te at 1.95 Å (132° apart) and 2 Rb at 2.99 and 3.22 Å"}, "lowest_mixture_of_other_formulas": [{"formula": "RbTe2O6", "space_group": "C2/m", "share_of_atoms": 0.5, "formation_energy_eV_per_atom": -1.272, "structure_is_by_analogy": true}, {"formula": "Rb2Te2O7", "space_group": "Pbam", "share_of_atoms": 0.306, "formation_energy_eV_per_atom": -1.35, "structure_is_by_analogy": true}, {"formula": "SiO2", "space_group": "P3_221", "share_of_atoms": 0.167, "formation_energy_eV_per_atom": -3.021, "structure_is_from": "the Materials Project"}, {"formula": "O2", "space_group": "C2/m", "share_of_atoms": 0.028, "formation_energy_eV_per_atom": -0.028, "structure_is_from": "the Materials Project"}], "energy_above_that_mixture_meV_per_atom": -43}, "notes_on_the_results": {"notes": ["Through its 6 O, Si shares corners with 6 Te. Through its 6 O, Te shares corners with 2 Si and 4 Te (Te–O–Te 132°). That count leaves out Rb.", "The formation energy is relative to bcc Rb, diamond Si, trigonal Te and O₂ molecules.", "The relaxed crystal is itself among the listed phases, one built by analogy with a form of Rb₂TiTe₃O₁₂.", "No moments survive from a start with parallel spins.", "The band gap is indirect, from a point near k = (0.14, 0.14, 1.5) to Γ. The least direct gap lies at Γ. Here k is in the reciprocal axes of the conventional cell."]}, "run_times": {"relaxation_and_ground_state": ["The learned potential PET-MAD, first guess at the structure, which DFT may not use (18 atoms): 12 s on 4 vCPUs (AMD EPYC).", "Our DFT code, r²SCAN single point, 3 runs (18 atoms): from 6 s (3×3×3 k-mesh) to 17 s (50 k-points, spin-polarised) on 4 vCPUs (Intel Xeon), summing to 38 s.", "Our DFT code, r²SCAN relaxation (18 atoms, 50 k-points, 6 steps): 16 s on 4 vCPUs (Intel Xeon).", "Our DFT code, r²SCAN single point with band energies, 2 runs (18 atoms, 50 k-points): 16 s (bands at 33 k-points) and 16 s (bands at 11 k-points) on 4 vCPUs (Intel Xeon).", "Our DFT code, r²SCAN+SOC single point with band energies (18 atoms, 3×3×3 k-mesh, bands at 10 k-points): 8 s on 16 vCPUs (AMD EPYC).", "Together these used 8.7 vCPU-minutes."]}}